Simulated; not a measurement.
{"formula": "Sr2Ni15Cu2", "space_group": "R-3m", "property": "plasma frequency and Fermi velocity", "method": {"name": "r²SCAN", "program": "The DFT code and BoltzTraP2 26.3.1", "known_error": "In our tests on 28 metals, its plasma frequencies missed the measured ones by 13% in the median and were mostly too high, most of all in the magnets Fe and FeSn, at 1.7 and 2.6 times the measured."}, "notes": ["BoltzTraP2 interpolated the bands from 5253 irreducible k-points. The sums over the Fermi surface are at 300 K, without spin–orbit coupling. The plasma frequency is Drude's, unscreened. All electrons are taken to have one mean free path λ, which isn't calculated. Correlations that make electrons heavier are left out.", "These are the figures of the magnetic order that is given, and can change much with that order.", "The remaining notes are on the crystal's structure and ground state.", "r²SCAN can give a metal moments that are too large, or that the real one lacks, and can choose the wrong order."], "structure": {"cell": {"a": 8.41, "c": 12.016}, "sites": [["Sr", "6c", 0, 0, 0.3455], ["Ni", "9d", 0.5, 0, 0.5], ["Ni", "18f", 0.2857, 0, 0], ["Ni", "18h", 0.1629, 0.8371, 0.1783], ["Cu", "6c", 0, 0, 0.0981]], "relaxed_in": "r²SCAN", "starting_structure": "a calculated one from the Alexandria database"}, "values": {"plasma_frequency_eV": 3.24, "rms_fermi_velocity_1e5_m_per_s": 2.31, "resistivity_times_mean_free_path_1e-16_ohm_m2": 15.4, "lowest_plasma_frequency_eV": 3.17, "highest_plasma_frequency_eV": 3.28, "resistivity_times_mean_free_path_along_best_axis_1e-16_ohm_m2": 15.3, "resistivity_times_mean_free_path_along_worst_axis_1e-16_ohm_m2": 15.6, "spin_polarisation_of_current_percent": 54}, "ground_state": {"method": "r²SCAN", "program": "dft", "energy_above_hull_meV_per_atom": 44, "magnetic_order": "ferromagnetic"}, "notes_on_the_results": {"notes": ["The plasma frequency is 3.28 eV in the ab plane and 3.17 along c, with a root mean square of 3.24.", "The resistivity times λ is 15.3 × 10⁻¹⁶ Ω m² in the ab plane and 15.6 along c, with a harmonic mean of 15.4.", "The mean plasma frequency is 2.84 eV for the majority spin and 1.56 eV for the minority spin, which add in squares. In these sums the two spins have 0.14 and 0.83 states per eV and atom, with root-mean-square velocities of 5.35 and 1.20 × 10⁵ m/s. With one relaxation time, the current's spin polarisation is 54%, in favour of the majority spin."]}, "run_times": {"this_property": ["r²SCAN single point with band energies, 50 runs (19 atoms, 400 k-points, spin-polarised): from 51 s to 3.1 min (both of those: bands at 213 k-points) on 16 vCPUs, summing to 87 min.", "BoltzTraP2, band interpolation and Boltzmann transport, 5 runs (19 atoms): from 4 s (25 bands, 50 irreducible k-points) to 41 s (26 bands, 2,128 irreducible k-points) on 4 vCPUs (AMD EPYC), summing to 70 s.", "BoltzTraP2, band interpolation and Boltzmann transport (19 atoms, 26 bands, 5,253 irreducible k-points): 2.6 min on 32 vCPUs (AMD EPYC).", "Together these used 25 vCPU-hours."]}}